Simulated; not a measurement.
{"formula": "Mg2Ag9Sn", "space_group": "P4/mmm", "property": "plasma frequency and Fermi velocity", "method": {"name": "r²SCAN", "program": "The DFT code and BoltzTraP2 26.3.1", "known_error": "In our tests on 28 metals, its plasma frequencies missed the measured ones by 13% in the median and were mostly too high, most of all in the magnets Fe and FeSn, at 1.7 and 2.6 times the measured."}, "notes": ["BoltzTraP2 interpolated the bands from 1598 irreducible k-points. The sums over the Fermi surface are at 300 K, without spin–orbit coupling. The plasma frequency is Drude's, unscreened. All electrons are taken to have one mean free path λ, which isn't calculated. Correlations that make electrons heavier are left out.", "The remaining notes are on the crystal's structure and ground state.", "r²SCAN puts grey tin, the reference for Sn, about 0.1 eV per atom too far below white tin, the metal (against the real difference in Mehl et al., arXiv:2010.07168). So a metal's formation energy can be about 0.1 eV too high for each Sn atom, as our fit to measured intermetallics also finds, with a wide scatter. That changes its energy above the hull only where elemental Sn is a competing phase."], "structure": {"cell": {"a": 4.185, "c": 12.266}, "sites": [["Mg", "2g", 0, 0, 0.3367], ["Ag", "1c", 0.5, 0.5, 0], ["Ag", "2e", 0, 0.5, 0.5], ["Ag", "2h", 0.5, 0.5, 0.3372], ["Ag", "4i", 0, 0.5, 0.1736], ["Sn", "1a", 0, 0, 0]], "relaxed_in": "r²SCAN", "starting_structure": "a calculated one from the Alexandria database"}, "values": {"plasma_frequency_eV": 6.31, "rms_fermi_velocity_1e5_m_per_s": 10.1, "resistivity_times_mean_free_path_1e-16_ohm_m2": 13.4, "lowest_plasma_frequency_eV": 4.65, "highest_plasma_frequency_eV": 7.0, "resistivity_times_mean_free_path_along_best_axis_1e-16_ohm_m2": 11.3, "resistivity_times_mean_free_path_along_worst_axis_1e-16_ohm_m2": 21.2}, "ground_state": {"method": "r²SCAN", "program": "dft", "energy_above_hull_meV_per_atom": 18, "magnetic_order": "none"}, "notes_on_the_results": {"notes": ["The plasma frequency is 7.00 eV in the ab plane and 4.65 along c, with a root mean square of 6.31. On their own k-mesh, these sums have 0.27 states per eV and atom at the Fermi level.", "The resistivity times λ is 11.3 × 10⁻¹⁶ Ω m² in the ab plane and 21.2 along c, with a harmonic mean of 13.4."]}, "run_times": {"this_property": ["r²SCAN single point with band energies (12 atoms, 196 k-points, bands at 50 k-points): 31 s on 4 vCPUs (Intel Xeon).", "r²SCAN single point with band energies, 10 runs (12 atoms, 196 k-points): from 10 s (bands at 105 k-points) to 62 s (bands at 624 k-points) on 16 vCPUs, summing to 4.4 min.", "BoltzTraP2, band interpolation and Boltzmann transport, 5 runs (12 atoms, 7 bands): from 16 s (105 irreducible k-points) to 48 s (1,598 irreducible k-points) on 4 vCPUs (AMD EPYC), summing to 2.0 min.", "Together these used 80 vCPU-minutes."]}}